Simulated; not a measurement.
{"formula": "WCoRu", "space_group": "Ima2", "property": "orbital make-up of the electronic states", "method": {"name": "r²SCAN, with Löwdin's projections of the states", "program": "our DFT code", "known_error": "In our tests on 61 crystals, our DFT code and VASP agreed within 0.05 eV on a centre and 1 point on a share nine times in ten, but another choice of orbitals often changes a share by 10 to 60% of itself, and typically moves a centre by 0.1 eV, or by 0.3 for an early metal's d and 0.7 for a metal's p."}, "notes": ["Our DFT code projects the states on free atoms' orbitals, made orthogonal by Löwdin's method, and our own script averages over energy, so counts and shares are approximate.", "A shell's centre is the mean energy of the middle 80% of its filled states, over all its element's atoms, and its marks are the means around their 10% and 90% points. Its count includes its share of the bonds, so a formally empty shell has one too.", "Energies are from the Fermi level, and states are counted down to −12 eV, or −17 for W 5d. A shell may have gaps between its marks, so its centre is a mean and needn't be a level. Weight in a distant band can pull a mark far out, and the centre too.", "Densities of states are of both spins, and are converged to about 5%, except beside narrow peaks and in dips. Those at the Fermi level are averaged over about 0.1 eV, so beside a steep edge they take in its tail.", "The rest of the states lies in shells that aren't named, such as most elements' outer s, or in no orbital, as between the atoms. Most metals' empty p shells aren't projected on, so their neighbours' counts and shares take in part of that weight.", "These states are calculated without spin–orbit coupling, which would split W 5d.", "The remaining notes are on the crystal's structure and ground state.", "r²SCAN puts the magnetic metals Cr, Fe and Co too low in energy beside many of their compounds, so one that has been made can seem unstable, most of all where that element is among its competing phases."], "caution": "The crystal's structure or ground state is in some doubt; see the notes after the results.", "values": {"filled_shells": {"W 5d": {"electrons_per_atom": 4.9, "centre_eV": -3.25, "lower_mark_eV": -5.5, "upper_mark_eV": -0.8}, "Co 3d": {"electrons_per_atom": 7.8, "centre_eV": -2.54, "lower_mark_eV": -4.7, "upper_mark_eV": -0.7}, "Ru 4d": {"electrons_per_atom": 7.3, "centre_eV": -3.07, "lower_mark_eV": -5.4, "upper_mark_eV": -0.8}}, "states_at_the_fermi_level_per_eV_per_atom": 0.81, "mean_states_per_eV_per_atom_in_ranges_from_the_fermi_level": {"−1.5 to 0 eV": 1.09, "−0.3 to 0 eV": 0.94, "0 to 0.3 eV": 0.72, "0 to 1.5 eV": 0.84}, "shares_at_the_fermi_level_percent": {"Co 3d": 37, "Ru 4d": 36, "W 5d": 18, "the rest": 9}, "states_at_the_fermi_level_per_eV_per_atom_of_its_element": {"W 5d": 0.43, "Co 3d": 0.91, "Ru 4d": 0.87}}, "structure": {"cell": {"a": 4.667, "b": 5.905, "c": 5.768}, "sites": [["W", "4b", 0.25, 0.1536, 0], ["Co", "4a", 0, 0, 0.3493], ["Ru", "4b", 0.25, 0.652, 0.2067]], "relaxed_in": "r²SCAN", "starting_structure": "a calculated one from the Alexandria database"}, "ground_state": {"method": "r²SCAN", "program": "our DFT code", "energy_above_hull_meV_per_atom": 119, "magnetic_order": "ferromagnetic", "kind_of_order_is_decided_in_this_method": false}, "notes_on_the_results": {"notes": ["Within 1.5 eV of the Fermi level the density of states, per eV and atom and averaged over about 0.1 eV, is highest (1.39) at the lower end of that range. Within 1.5 eV of the Fermi level it is lowest (0.71) at +0.15 eV.", "The remaining notes are on the crystal's structure and ground state.", "The magnetic order is undecided, since the lowest states are too close to rank with confidence. DFT often gives a metal weak moments that the real one lacks, so this one's may not be real."]}, "run_times": {"this_property": ["Our DFT code, r²SCAN single point with density of states (6 atoms, 10×10×10 k-mesh, 18×18×18 k-mesh for the density of states, spin-polarised): 93 s on 16 vCPUs (AMD EPYC)."]}}